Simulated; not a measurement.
{"formula": "ScCu8Au3", "space_group": "P3m1", "property": "relaxed structure and formation energy", "method": {"name": "r²SCAN", "program": "dft", "known_error": "On alloys and other crystals with few anions or none in our tests, it missed measured formation enthalpies by 0.05 eV per atom and volumes by 1.5% on average. Its competing phases and elements may have used any of our builds. Put on one zero, their energies agreed within 0.13 meV per atom in nine of ten, but about one magnetic run in fifty ended in another state."}, "notes": ["A learned potential took the relaxation's first steps, and DFT finished it. No distortion of lower symmetry was looked for, except any that an order of spins or orbitals brings, so the crystal may be unstable against one.", "The values with spin–orbit coupling rest on a further run, with no atom moved. All the others leave it out.", "The hull is built from a list of measured and predicted phases of these elements, in the same method. Most of those were relaxed by a learned potential and then loosely by DFT, which in a few left the potential's cell as it was.", "In our tests the cohesive energies of 22 transition metals missed by 0.4 eV per atom on average, and a compound carries its elements' errors in proportion.", "The states at the Fermi level are averaged over about 0.1 eV.", "A label such as Cu1 counts that element's sites, in the structure's order.", "The formation energy is relative to hcp Sc (ferromagnetic in r²SCAN, unlike the real metal; the moments lower that metal by about 40 meV per Sc atom), fcc Cu and fcc Au.", "Our list of phases has no other structure of this formula, so none was compared."], "structure": {"cell": {"a": 4.885, "c": 7.898}, "sites": [["Sc", "1a", 0, 0, 0], ["Cu", "1b", "1/3", "2/3", 0.0621], ["Cu", "1b", "1/3", "2/3", 0.5635], ["Cu", "3d", 0.1646, 0.8354, 0.3141], ["Cu", "3d", 0.5024, 0.4976, 0.8089], ["Au", "1a", 0, 0, 0.6304], ["Au", "1c", "2/3", "1/3", 0.118], ["Au", "1c", "2/3", "1/3", 0.4967]], "relaxed_in": "r²SCAN", "before_relaxation": {"source": "a calculated one from the Alexandria database", "space_group": "P3m1", "cell": {"a": 4.937, "c": 8.03}, "sites": [["Sc", "1a", 0, 0, 0], ["Cu", "1b", "1/3", "2/3", 0.0622], ["Cu", "1b", "1/3", "2/3", 0.5635], ["Cu", "3d", 0.1646, 0.8354, 0.3136], ["Cu", "3d", 0.5023, 0.4977, 0.8095], ["Au", "1a", 0, 0, 0.6308], ["Au", "1c", "2/3", "1/3", 0.1168], ["Au", "1c", "2/3", "1/3", 0.4967]]}}, "values": {"formation_energy_eV_per_atom": -0.153, "energy_above_hull_meV_per_atom": 80, "cohesive_energy_eV_per_atom": 3.94, "band_gap_eV": 0.0, "states_at_fermi_level_per_eV_per_atom": 0.34, "unenhanced_sommerfeld_coefficient_mJ_per_K2_per_mol_of_atoms": 0.79, "density_g_per_cm3": 11.64, "volume_Å3_per_atom": 13.6, "magnetic_order": "none", "formation_energy_with_spin_orbit_eV_per_atom": -0.159, "band_gap_with_spin_orbit_eV": 0.0, "states_at_fermi_level_with_spin_orbit_per_eV_per_atom": 0.33, "dimensions_of_bonding": 3, "is_polar": true, "nearest_neighbours_Å": {"Cu–Cu": 2.41, "Cu–Au": 2.81, "Sc–Cu": 2.84}, "neighbours": {"Sc": "12 Cu (3 at 2.84, 3 at 2.86 and 6 at 2.87 Å) and 4 Au (1 at 2.92 and 3 at 2.97 Å)", "Cu1": "6 Cu (3 at 2.45 and 3 at 2.46 Å), 3 Au at 2.85 Å and 3 Sc at 2.86 Å [icosahedron]", "Cu2": "6 Cu (3 at 2.41 and 3 at 2.43 Å) and 6 Au at 2.87 Å [icosahedron]", "Cu3": "6 Cu at 2.41 to 2.47 Å, 5 Au (2 at 2.84, 1 at 2.86 and 2 at 2.89 Å) and 1 Sc at 2.84 Å [icosahedron]", "Cu4": "6 Cu (3 at 2.41, 1 at 2.46 and 2 at 2.48 Å), 4 Au (1 at 2.81, 2 at 2.82 and 1 at 2.83 Å) and 2 Sc at 2.87 Å [icosahedron]", "Au1": "12 Cu (6 at 2.82, 3 at 2.86 and 3 at 2.87 Å), 1 Sc at 2.92 Å and 3 Au at 3.01 Å", "Au2": "12 Cu (3 at 2.81, 3 at 2.85 and 6 at 2.89 Å), 3 Sc at 2.97 Å and 1 Au at 2.99 Å", "Au3": "12 Cu (3 at 2.83, 6 at 2.84 and 3 at 2.87 Å) and 4 Au (1 at 2.99 and 3 at 3.01 Å)"}, "lowest_mixture_of_other_formulas": [{"formula": "Cu", "share_of_atoms": 0.417}, {"formula": "Cu3Au", "space_group": "Pm-3m", "share_of_atoms": 0.333, "formation_energy_eV_per_atom": -0.041, "structure_is_from": "the Materials Project"}, {"formula": "ScAu2", "space_group": "I4/mmm", "share_of_atoms": 0.25, "formation_energy_eV_per_atom": -0.874, "structure_is_from": "the Materials Project"}], "energy_above_that_mixture_meV_per_atom": 80}, "notes_on_the_results": {"notes": ["No lower state came from starting with parallel spins."]}, "run_times": {"relaxation_and_ground_state": ["The learned potential PET-MAD, first guess at the structure, which DFT may not use (12 atoms): 12 s on 4 vCPUs (AMD EPYC).", "r²SCAN single point, 5 runs (12 atoms): from 21 s (243 k-points, light settings) to 63 s (700 k-points) on 4 vCPUs (Intel Xeon), summing to 3.2 min.", "r²SCAN relaxation (12 atoms, 288 k-points, 5 steps): 20 s on 16 vCPUs (Intel Xeon).", "r²SCAN single point with band energies (12 atoms, 320 k-points, bands at 190 k-points): 40 s on 16 vCPUs (Intel Xeon).", "r²SCAN single point with density of states (12 atoms, 144 k-points, 1,152-point k-mesh for the density of states): 13 s on 16 vCPUs (AMD EPYC).", "r²SCAN+SOC single point with density of states (12 atoms, 144 k-points, 1,152-point k-mesh for the density of states): 44 s on 16 vCPUs (AMD EPYC).", "Together these used 45 vCPU-minutes."]}}